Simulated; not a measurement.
{"material": "amorphous Si₄₁Se₅₉", "nominal_atomic_percent": {"Se": 59.0, "Si": 41.0}, "how_its_cells_were_made": "A learned potential (a NEP) cooled 6 melts of about 100 atoms (starting temperature 1200 K) at 0.7 K/ps, under 0.3 GPa, and another, PET-MAD, annealed them. VASP, in r²SCAN+rVV10 without spin, then relaxed each glass's atoms and volume at 0 K. The melts were cooled under a load, which was chosen to bring six trial glasses near their measured densities. So fast a quench leaves more disorder than a real glass has, and the composition may really crystallise or unmix.", "cell": "Number 4 of 6. One cell's values scatter about the glass's.", "atoms_in_the_cell": {"Se": 59, "Si": 41}, "structure": {"method": "A learned potential's quench, last relaxed in r²SCAN+rVV10 by our DFT code.", "cubic_cell_side_angstrom": 14.719, "positions_angstrom": {"Se": [[6.19, 1.25, 14.36], [4.05, 0.67, 5.41], [8.04, 12.03, 14.24], [11.06, 6.91, 11.03], [4.66, 4.27, 12.45], [12.45, 4.33, 13.32], [13.17, 1.29, 11.06], [2.51, 4.9, 1.94], [0.67, 7.37, 7.89], [11.08, 2.26, 8.09], [10.81, 9.59, 13.18], [0.45, 11.06, 6.56], [6.36, 9.77, 10.11], [3.56, 9.49, 6.63], [8.37, 14.1, 5.37], [3.22, 1.15, 2.0], [12.39, 8.39, 1.63], [12.73, 9.72, 8.89], [0.24, 2.09, 8.12], [5.48, 7.81, 4.67], [3.87, 12.29, 12.29], [12.72, 8.58, 5.5], [3.09, 1.09, 11.28], [8.7, 8.08, 0.96], [11.69, 12.31, 0.94], [6.8, 2.03, 3.15], [5.73, 13.23, 2.78], [1.84, 9.87, 10.06], [9.57, 11.98, 10.73], [10.45, 0.07, 13.16], [7.45, 6.11, 9.52], [7.97, 5.37, 5.99], [4.68, 4.28, 4.42], [14.02, 8.64, 12.26], [10.64, 5.11, 1.78], [12.9, 13.59, 8.49], [6.35, 4.93, 0.94], [3.55, 3.61, 7.82], [6.88, 2.34, 7.01], [0.89, 10.37, 0.16], [2.96, 12.83, 8.6], [10.48, 11.45, 6.48], [1.47, 7.83, 4.23], [8.29, 3.35, 12.72], [9.77, 2.8, 4.5], [9.4, 8.46, 4.41], [4.04, 6.88, 9.34], [13.61, 2.95, 1.85], [1.07, 3.5, 13.28], [2.42, 7.06, 13.65], [8.75, 11.35, 2.99], [5.96, 8.03, 13.35], [1.33, 2.77, 4.57], [12.93, 0.66, 5.24], [0.75, 13.99, 13.63], [9.1, 0.1, 1.71], [6.88, 10.83, 6.3], [9.96, 7.85, 8.02], [12.95, 4.19, 5.61]], "Si": [[10.98, 6.09, 13.22], [4.79, 2.73, 6.11], [10.79, 7.13, 0.67], [3.15, 2.66, 12.98], [12.69, 4.81, 0.84], [2.38, 7.45, 6.36], [6.5, 8.62, 6.63], [12.04, 11.44, 13.59], [7.89, 1.58, 5.1], [11.21, 12.97, 11.99], [6.31, 3.49, 13.83], [2.95, 14.27, 12.99], [3.93, 1.07, 14.53], [14.14, 6.69, 0.96], [8.85, 10.56, 5.13], [7.53, 8.91, 11.89], [14.13, 9.14, 7.18], [5.73, 5.83, 5.71], [14.36, 2.31, 5.97], [2.26, 12.04, 10.66], [12.99, 1.12, 8.81], [14.46, 4.12, 3.59], [11.33, 9.41, 7.11], [8.51, 7.57, 6.29], [8.74, 6.98, 11.18], [3.98, 5.84, 7.3], [1.3, 5.33, 14.7], [0.28, 12.65, 11.8], [5.01, 0.6, 3.3], [8.75, 5.54, 12.99], [2.2, 10.76, 7.99], [9.83, 13.36, 0.12], [6.06, 7.86, 8.89], [0.51, 8.2, 14.17], [13.1, 13.71, 10.79], [8.0, 13.47, 3.19], [11.49, 2.3, 5.86], [7.4, 6.62, 14.5], [0.78, 6.12, 2.85], [14.24, 10.78, 13.09], [8.94, 10.72, 12.57]]}}, "density": {"method": "The volume that VASP's r²SCAN+rVV10 gave after the learned potential's quench.", "known_error": "It was about 4% under the measured density in 32 chalcogenide glasses and films.", "g_per_cm3": 3.03}, "thermal_conductivity": {"method": "Calculated by the harmonic theory of Allen and Feldman, in r²SCAN+rVV10 without spin, by our plane-wave PAW DFT code. That relaxed the cell's atoms again at its volume, to 0.003 eV/Å, and found its force constants by perturbation theory, at 300 eV and Γ. They were interpolated to 4×4×4 wavevectors, with the long-ranged forces of the Born charges. A mode's diffusivity sums its couplings to the others by the heat flux, and we gave that sum's delta function a Gaussian's standard deviation of 0.56 meV, which is four spacings of the lower half of the modes. The modes have Bose–Einstein statistics, and the structure is frozen at every temperature. Anharmonicity, the long free paths of sound waves, any electrons' heat and a film's interfaces are left out.", "known_error": "It usually reads low, and it failed its check on changes. For about 35 chalcogenide glasses and films at room temperature, it gave a median of about 0.75 of the measured value, and 0.6 to 1.15 for eight in ten. Most bulk selenides read about 0.7, as did Ge₂Sb₂Te₅, the best-measured film, while one laboratory's films and two Te-rich glasses mostly read high. It followed the changes among bulk Ge–Ga–Se glasses, but among like tellurides it did worse than assuming none. Other temperatures are unchecked, and many such glasses soften or crystallise below 600 K.", "at_300_k_w_per_m_k": 0.162, "along_x_y_and_z_at_300_k_w_per_m_k": [0.173, 0.16, 0.153], "by_temperature_w_per_m_k": {"100 K": 0.126, "150 K": 0.142, "200 K": 0.152, "250 K": 0.158, "300 K": 0.162, "400 K": 0.167, "500 K": 0.169, "600 K": 0.17}}, "dielectric_response": {"method": "Perturbation theory in r²SCAN+rVV10 by our DFT code, on one shifted k-point, with the ions' part from the harmonic modes at Γ. One soft mode can dominate that part in a cell.", "known_error": "These weren't checked against measurements, and defect levels in a quenched cell's gap can inflate them. In 99 chalcogenide cells the electronic constant was a median 6% above that of a method in VASP, and the static one 9%.", "electronic_dielectric_constant": 4.83, "static_dielectric_constant": 6.23, "mean_born_charges_e": {"Se": -1.2, "Si": 1.73}}, "run_times": ["r²SCAN+rVV10 relaxation, perturbation theory with a field and Allen–Feldman sums in our DFT code (100 atoms): 877 s on 16 vCPUs (AMD EPYC)."]}